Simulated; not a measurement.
{"property": "core-level binding energies and their shifts (XPS)", "surface": "AlN(10-10), with one NH₂ on each top Al and one H on each top N", "species": "What this step leaves on the surface.", "step": "First ligand exchange, on AlN(10-10), with one NH₂ on each top Al and one H on each top N: WF₆ binds at N–H and loses F as HF", "equation": "N–H* + WF₆ → N–WF₅* + HF", "notation": "A star marks what is bound to the surface.", "molecules": ["WF₆, tungsten hexafluoride", "HF, hydrogen fluoride"], "structure_from": "r²SCAN+rVV10 in our DFT code relaxed it, after a search with a learned potential. In that functional the step's energy is -0.99 eV, where a negative one is downhill. That doesn't show that the step occurs, and the product may have lower forms.", "series": ["Core levels after a step on several surfaces: WF₆ binds at X–H and loses F as HF, changing the surface"], "slab": "The slab was cut from the bulk crystal, with 4 bilayers and the same ending on its back. That and the lowest 2 bilayers are held. The best arrangements from annealing with the learned potential PET-MAD-S were at most 0.01 eV lower in DFT. Here its cell has 48 Al, 60 N, 35 H, W and 5 F in all, on 0.93 nm², which makes 1.08 of the added species per nm².", "definition": "A binding energy is the energy that takes one electron out of that atom's core shell, with the other electrons relaxed and the nuclei held, as in the main line of an X-ray photoelectron spectrum (XPS). It counts from the clean face's vacuum level, with the substrate's own lines held where they are on the clean face, as spectra are aligned in practice. A measured spectrum counts from the sample's Fermi level, and so lies several eV lower, so it's the distances between the lines here, the substrate's included, that compare with one. A shift is this line less the other, so that a positive one is a higher binding energy. Its initial-state part is the change in the depth of the shell's Kohn–Sham level without a hole, and its final-state part is the rest, which is negative where the hole is better screened. Satellites, multiplets and vibrations are left out.", "method": "Plane-wave PAW DFT in VASP 6.6.1, in r²SCAN, HSE06 and PBEsol, all on that one structure, with a cutoff of 450 eV, real-space projectors, Gaussian smearing of 0.05 eV, the Γ point, and the Coulomb kernel cut off across the vacuum. The PAW files are Al_GW, N_GW, H, W_sv_GW and F. Each energy is the difference of two self-consistent total energies, with and without the hole (ΔSCF). The hole is spherical and has no spin, and the rest of the core is frozen. The runs have no spin. The electron leaves the slab. Our own classical correction turns the thin slab, with a hole in every cell, into a thick solid with one hole. It treats the hole as a charge in a layered dielectric (after Komsa and Pasquarello, Phys. Rev. Lett. 110, 095505, 2013), whose permittivity is the slab's own answer to a field in r²SCAN. With a hole the bands' fillings are held, with few or no empty bands, so VASP's warnings of too few bands and of their order are expected. The energy is minimised until a step gains under 3 meV, or for at most 16 steps (twice, if those still gain over 30), in PBEsol from the ground state's orbitals, and then in each other functional from the last one's. That aims at the state which grows out of the ground state, though where the hole pulls an empty level down, electrons can drift into it. Charges are Bader's, from critic2, and count the hole's own. They're only a rough guide to a shift, since a hole makes its atom's basin swell, and the border between two atoms of one element moves easily. So a species' gain of Bader electrons overstates what the hole draws from the slab, most of all where its atom is bonded to the surface. A bond here is a distance within about 0.4 Å of the sum of two covalent radii.", "scale": "The calculation gives only differences, so each functional is made to match one measured line of each element, which no shift depends on: W 4f7/2 at 31.4 eV from the Fermi level in tungsten (as given by the X-Ray Data Booklet), with HSE06 made to match r²SCAN on a smaller cell of it; F 1s at 694.31 eV in HF gas (as given by Beach, 1985); N 1s at 405.52 eV in NH3 gas (as given by Jana and Herbert, 2023); Al 2p3/2 at 72.7 eV from the Fermi level in aluminium (as given by Preobrajenski et al., 2021), with HSE06 made to match r²SCAN on AlCl3 gas instead. ", "known_errors": "Our lab check was on OH, water and small molecules on oxides, half of them on TiO₂. r²SCAN missed 14 measured shifts between two lines of one element in one sample by 0.30 eV on average, or 11% of their mean size (HSE06 by 0.31 eV and PBEsol by 0.29 eV), and by 1.1 at most, and had the right sign in 14 of the 14 of 0.2 eV or more. It missed 4 distances between lines of unlike elements by 0.34 eV on average, or 0.16% (HSE06 by 0.26 eV and PBEsol by 0.53 eV), and by 0.5 at most. That met our own marks. It had no case like this one, with such a species on this sort of substrate, so these values' errors may be larger. A transition metal's own line in a compound is less sure: r²SCAN missed 6 measured shifts of Ti, Cr, Fe and Co between gases by 0.45 eV on average, or 18% (HSE06 by 0.30 eV). The scale of W and Al is set in a metallic crystal, and carries over to other materials less well. On such scales r²SCAN's binding energies of gases were off from measurements by -0.1 to +0.1 eV for Sn, -1.2 to -0.3 eV for Ti, -1.1 to -0.3 eV for Cr, +0.3 to +0.4 eV for Fe and +0.2 to +0.9 eV for Co (at most 0.3%), and no other element was tested. A distance between such a line and another element's has that error too, and shifts between like compounds should be surer. On the molecules by which we chose the PAW files, r²SCAN's shifts differed on average from those of all-electron PySCF, whose whole core relaxes, by 0.07 eV for W (1%; 4 molecules; 0.03 eV in the final-state part alone), 0.03 eV for F (3%; 8 molecules; 0.01 eV in the final-state part alone), 0.04 eV for N (1%; 8 molecules; 0.02 eV in the final-state part alone) and 0.15 eV for Al (6%; 6 molecules; 0.09 eV in the final-state part alone). In tests on a few insulators and semiconductors, a line moved by 0.03 eV on average and 0.16 at most with the holes twice as far apart, at the same coverage (21 holes, in PBEsol); by 0.03 eV on average and 0.10 at most with a thicker slab (9 holes, in PBEsol); by 0.01 eV on average and 0.08 at most with a finer k-mesh (15 holes, in PBEsol); by 0.03 eV on average and 0.13 at most with a cutoff of 600 eV and exact projectors (9 holes, in r²SCAN). Between our thin slabs of one compound, the distance of the substrate's own lines from each other varies by up to about 0.4 eV (0.7 in SrTiO₃). No shift of a surface species from a free molecule was checked against measurements, and such a one also has the error of the face's vacuum level. The lines are for this coverage, and include the field of the species in the other cells. In three PBEsol tests outside metals, a quarter of the coverage moved a line by 0.14 to 0.37 eV, or 14 to 27% of the species' change to the vacuum level. A line also depends on its structure: bonds 0.02 Å shorter moved one molecule's Hf 4f by 0.22 eV.", "doubts_on_the_structure": ["Each line's atom is described by its bonds in the structure that was used."], "substrate": {"about": "Its own lines are of a hole on one atom near the clean slab's middle, which is only 6 Å under its outermost atoms, moved by their initial-state shifts to the mean of that element's atoms there.", "binding_energy_eV": {"Al 2p3/2": {"r²SCAN": 77.44, "HSE06": 77.36, "PBEsol": 77.21}, "N 1s": {"r²SCAN": 400.87, "HSE06": 400.94, "PBEsol": 400.94}}, "electronic_permittivity_in_the_slab's_middle_in_r²SCAN": 4.1, "change_of_the_vacuum_level_from_the_clean_face's_in_r²SCAN_eV": 2.23}, "lines": [{"line": "W 4f7/2", "atom": "W1", "which_is": "W in F5W, bonded to 5 F, and to N of the surface", "atoms_like_it_with_itself": 1, "bond_lengths_ang": {"F": [1.86, 1.88, 1.93, 1.94, 1.98], "surface N": [1.77]}, "height_over_the_clean_face's_outermost_heavy_atom_ang": 1.5, "doubt": "Its energy was slow to settle, probably as electrons drifted into a level that the hole pulls down. So every functional's value may include some or all of that transfer, and a measured line may be split, or lie higher. ", "binding_energy_eV": {"r²SCAN": 39.41, "HSE06": 39.81, "PBEsol": 38.93}, "shifts": [{"from": "free WF6's W bonded to 6 F", "eV": {"r²SCAN": -6.46, "HSE06": -6.64, "PBEsol": -6.25}, "initial-state_part_in_r²SCAN_eV": -4.51, "final-state_part_in_r²SCAN_eV": -1.95}], "in_r²SCAN": {"bader_charge_without_and_with_the_hole_e": [3.1, 2.93], "species'_gain_of_bader_electrons_with_the_hole": 0.62, "correction_for_the_hole's_images_already_included_eV": 4.04}}, {"line": "F 1s", "atom": "F2", "which_is": "F in F5W, bonded to W", "atoms_like_it_with_itself": 1, "bond_lengths_ang": {"W": [1.93]}, "height_over_the_clean_face's_outermost_heavy_atom_ang": 2.9, "binding_energy_eV": {"r²SCAN": 687.32, "HSE06": 687.25, "PBEsol": 687.35}, "shifts": [{"from": "free WF6's F bonded to W", "eV": {"r²SCAN": -6.07, "HSE06": -6.2, "PBEsol": -5.99}, "initial-state_part_in_r²SCAN_eV": -4.89, "final-state_part_in_r²SCAN_eV": -1.18}], "in_r²SCAN": {"bader_charge_without_and_with_the_hole_e": [-0.68, 0.03], "species'_gain_of_bader_electrons_with_the_hole": 0.33, "correction_for_the_hole's_images_already_included_eV": 4.34}}, {"line": "F 1s", "atom": "F3", "which_is": "F in F5W, bonded to W", "atoms_like_it_with_itself": 4, "bond_lengths_ang": {"W": [1.98]}, "hydrogen_bonds": ["accepted from N, 2.04 Å from the H", "accepted from N, 1.82 Å from the H"], "height_over_the_clean_face's_outermost_heavy_atom_ang": 0.7, "binding_energy_eV": {"r²SCAN": 688.71, "HSE06": 688.64, "PBEsol": 688.68}, "shifts": [{"from": "free WF6's F bonded to W", "eV": {"r²SCAN": -4.68, "HSE06": -4.81, "PBEsol": -4.66}, "initial-state_part_in_r²SCAN_eV": -3.46, "final-state_part_in_r²SCAN_eV": -1.22}], "in_r²SCAN": {"bader_charge_without_and_with_the_hole_e": [-0.73, -0.01], "species'_gain_of_bader_electrons_with_the_hole": 0.18, "range_of_the_like_atoms'_initial-state_shifts_from_this_one_eV": [0.0, 0.31], "correction_for_the_hole's_images_already_included_eV": 4.04}}, {"line": "N 1s", "atom": "N4", "which_is": "surface N bonded to Al, and to W of the species", "atoms_like_it_with_itself": 1, "bond_lengths_ang": {"Al": [1.83], "species W": [1.77]}, "hydrogen_bonds": ["accepted from N, 2.37 Å from the H"], "height_over_the_clean_face's_outermost_heavy_atom_ang": 0.0, "binding_energy_eV": {"r²SCAN": 400.55, "HSE06": 400.73, "PBEsol": 400.63}, "shifts": [{"from": "the substrate's own line", "eV": {"r²SCAN": -0.32, "HSE06": -0.21, "PBEsol": -0.32}, "initial-state_part_in_r²SCAN_eV": -0.3, "final-state_part_in_r²SCAN_eV": -0.02}], "in_r²SCAN": {"bader_charge_without_and_with_the_hole_e": [-1.47, -1.21], "correction_for_the_hole's_images_already_included_eV": 4.08}}, {"line": "N 1s", "atom": "N5", "which_is": "surface N bonded to 3 H and Al", "atoms_like_it_with_itself": 1, "bond_lengths_ang": {"H": [1.02, 1.02, 1.06], "Al": [1.93]}, "hydrogen_bonds": ["donated to F, 1.82 Å from the H", "donated to N, 1.80 Å from the H"], "height_over_the_clean_face's_outermost_heavy_atom_ang": 0.1, "binding_energy_eV": {"r²SCAN": 404.15, "HSE06": 404.18, "PBEsol": 403.98}, "shifts": [{"from": "the substrate's own line", "eV": {"r²SCAN": 3.28, "HSE06": 3.24, "PBEsol": 3.04}, "initial-state_part_in_r²SCAN_eV": 1.85, "final-state_part_in_r²SCAN_eV": 1.43}], "in_r²SCAN": {"bader_charge_without_and_with_the_hole_e": [-1.5, -1.43], "correction_for_the_hole's_images_already_included_eV": 3.92}}], "agreement_of_the_functionals": {"shifts_whose_sign_they_agree_on": 5, "shifts_whose_sign_they_disagree_on": 0, "their_mean_span": "0.22 eV, or 5% of the shifts' mean size"}, "clean_face's_top_atoms'_binding_energies_in_r²SCAN_eV": ["N bonded to 2 H and Al, 0.0 Å deep: 401.86", "N bonded to H and 3 Al, 1.8 Å deep: 401.85", "N bonded to 4 Al, 2.7 Å deep: 400.91"], "structure": {"about": "In Å, with z along the outward normal. The atoms with lines are numbered, and the rest of the species and the slab's nearest atoms follow.", "cell_ang": [[10.556, 0.0, 0.0], [-4.685, 8.773, 0.0], [0.0, 0.0, 27.0]], "atoms": ["W1 0.00 0.00 0.00", "F2 0.83 -1.09 1.37", "F3 1.80 -0.24 -0.80", "N4 -0.56 0.78 -1.49", "N5 2.14 2.48 -1.42", "F -0.49 -1.75 -0.68", "F 0.68 1.53 0.85", "F -1.57 0.07 0.98", "H 2.21 1.51 -1.10", "H 1.44 2.88 -0.80", "H 3.07 2.96 -1.23", "Al -0.94 1.23 -3.22", "Al 1.78 2.72 -3.30", "H 0.34 -1.25 -2.42", "H 3.05 0.14 -2.37", "H -2.49 -0.56 -1.12", "H -3.58 5.17 -0.82", "H 4.54 4.67 -0.87", "H -0.84 6.77 -0.80", "H -2.43 -2.57 -2.42", "N 4.63 3.84 -1.45", "H 0.65 4.76 -2.43", "N 0.51 -1.51 -3.40", "N 3.24 -0.02 -3.36", "N 0.90 4.37 -3.36", "N 0.71 1.46 -4.17", "N 3.43 2.93 -4.16", "H -2.07 3.27 -2.42", "N -1.83 2.89 -3.36", "H -4.06 -0.49 -0.79", "N -2.04 0.00 -4.17", "N -2.92 5.00 -1.57"]}, "run_times": ["the ground state of a slab in VASP, in PBEsol and then r²SCAN and then HSE06, with its answer to a field (149 atoms): 1,321 s on 16 vCPUs (AMD EPYC).", "a core hole of a slab in VASP, in PBEsol and then r²SCAN and then HSE06, 5 runs (149 atoms): 773 to 1,204 s each on 16 vCPUs (AMD EPYC, Intel Xeon)."]}